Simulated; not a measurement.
{"what": "Modifying a surface, as before an etch: N replaced by 2 O, on bare HfN(100)", "coverage": "1 exchange in the cell, which is 1.2 per nm², or 1/8 for each (1×1) cell of the unreconstructed face", "series": "The coverage changes, through 1, 2, 4, 6 and 8 in the cell.", "method": "Plane-wave PAW DFT in our DFT code, with a smooth cutoff centred on 570 eV, a shifted 4×4 mesh, a dipole correction, and Gaussian smearing of 0.2 eV, extrapolated to zero. Slabs and gases were relaxed in r²SCAN+rVV10. RPBE and rev-vdW-DF2 are single points on the r²SCAN+rVV10 structures and lattice, and of those only rev-vdW-DF2 has dispersion. The cell keeps the untreated lattice, so a modified layer can be strained. Energies have no zero-point, thermal or spin–orbit terms, and none is a barrier. Each slab's energy had a search for lower electronic states, spin-polarised ones included. Each gas is the lowest of a few shapes, in each functional's own lowest spin, which needn't be the measured ground state.", "starting_surface": "Hf₃₂N₃₂, over 81.5 Å². The slab was cut from the bulk crystal, with 4 atomic layers. The lowest 2 are held at the bulk's places.", "search": "Basin hopping with short anneals, on the learned potentials PET-MAD-XS and PET-MAD-S (1.6), which have no spin, tried 5,503 structures, with the added atoms on the surface, in its bonds and beneath it. The lowest structures on like materials were also tried here, first on a learned potential. The surface's own atoms could move, but none was added or lost beyond the exchange, which fixes only the net composition. A structure didn't count if a molecule had come off, if two like added atoms had bonded, if one lay among the held atoms, or if it stood over 6 Å above the starting top. DFT calculated 6 of them and relaxed 3, with PET-MAD-S choosing the optimiser's steps. DFT ranked them without spin, apart from the few that had a search for lower states. The lowest in this cell needn't be the real surface's form, nor one that it can reach.", "known_errors": "This surface's values haven't been checked against measurements. On elemental metals, r²SCAN+rVV10 overbound 14 measured adatoms by a mean 12% of their bonds (0.41 eV), and RPBE erred by 5%. Against nine measured enthalpies of reactions among main-group gases, the bare electronic energies were off by a mean 2% (0.16 eV) in r²SCAN+rVV10, 8% in RPBE, 5% in rev-vdW-DF2 and 2% in HSE06. Against four of tungsten's fluorides, which also lack spin–orbit coupling, r²SCAN+rVV10 overbound by a mean 7% (0.9 eV). Removal energies haven't been checked against measurements, and aren't etch rates. They can jump by several eV between coverages, with how well the hole heals. Of about 1,600 whose remaining atoms another calculation also reached, a fifth were over 10% lower with the rest in its lowest known form. RPBE's removal energies can be far below the others'. In one test each on Si, TiN and HfO₂, relaxing the slabs in RPBE at its own volume raised them by 1, 5 and 19% (up to 0.65 eV), which closed under a fifth of that difference. A second search, twice as hard and from another seed, ended over 0.05 eV a cell above or below the first in 3 of 78 plain overlayers, and in 33 of 76 rebuilt layers. Those 33 differed by a median 3% of the mean reaction energy (0.04 eV), and four by over 10%. On the same structures and one k-point, VASP differed from our DFT code by a mean 0.7% in both 173 reaction energies (0.01 eV) and 100 removal energies (0.03 eV).", "lowest_structure_in_r²SCAN+rVV10": "The added atoms lie on the surface, and break none of its back bonds.", "reaction_energies_eV (negative is downhill)": [{"reaction": "N(surface) + 2 H₂O(g) → 2 O(surface) + NH₃(g) + 1/2 H₂(g)", "mean_from_the_starting_surface": {"r²SCAN+rVV10": -1.95, "RPBE": -1.28, "rev-vdW-DF2": -1.64}, "methods_on_its_sign": "they agree"}, {"reaction": "N(surface) + O₂(g) → 2 O(surface) + 1/2 N₂(g)", "mean_from_the_starting_surface": {"r²SCAN+rVV10": -5.92, "RPBE": -5.2, "rev-vdW-DF2": -5.65}, "methods_on_its_sign": "they agree"}], "taking_off_an_atom": {"about": "The energy to take one atom of the surface into the gas, alone or with ligands from within 5 Å. PET-MAD-S ranked up to 12 unlike atoms that have enough within that reach, mostly with only their own and the nearest others, and DFT relaxed what the easiest of those left behind. That had no further search, so each value is an upper bound on its reaction's energy in this cell. A lone atom was taken from a modified site. Bonds and moves are net changes, since a like atom can drop into the hole. Only these products were tried.", "from_this_surface": [{"leaves_as": "Hf(g)", "its_unpaired_electrons_in_r²SCAN+rVV10": 2, "energy_eV": {"r²SCAN+rVV10": 7.92, "RPBE": 6.77, "rev-vdW-DF2": 7.96}, "methods_on_the_sign": "they agree", "bonds_cut": {"Hf–N": 4, "Hf–O": 1}, "atoms_tried": 3, "largest_move_of_the_rest_Å": 0.22}, {"leaves_as": "HfO₂(g)", "its_unpaired_electrons_in_r²SCAN+rVV10": 0, "energy_eV": {"r²SCAN+rVV10": 9.49, "RPBE": 7.1, "rev-vdW-DF2": 8.9}, "methods_on_the_sign": "they agree", "bonds_cut": {"Hf–N": 4, "Hf–O": 5}, "its_ligands": "It had 2 of its 2 ligands already.", "atoms_tried": 4, "largest_move_of_the_rest_Å": 0.28}, {"leaves_as": "NO(g)", "its_unpaired_electrons_in_r²SCAN+rVV10": 1, "energy_eV": {"r²SCAN+rVV10": 9.37, "RPBE": 7.78, "rev-vdW-DF2": 8.78}, "methods_on_the_sign": "they agree", "bonds_cut": {"Hf–N": 5, "Hf–O": 2}, "its_ligands": "It had none of its 1 ligand, and took 1 from other atoms.", "atoms_tried": 4, "largest_move_of_the_rest_Å": 0.3}], "from_the_starting_surface": [{"leaves_as": "Hf(g)", "its_unpaired_electrons_in_r²SCAN+rVV10": 2, "energy_eV": {"r²SCAN+rVV10": 8.68, "RPBE": 7.59, "rev-vdW-DF2": 8.72}, "methods_on_the_sign": "they agree", "bonds_cut": {"Hf–N": 5}, "atoms_tried": 1, "largest_move_of_the_rest_Å": 0.16}]}, "the_modified_layer": {"about": "All in r²SCAN+rVV10, as means over each group. For the surface's own atoms, two numbers are the values before and after the modification. Bonds are judged by distance. A back bond joins two of the starting surface's atoms, other than H and terminal groups, and counts as broken once it's 25% longer or another atom has gone into it. ICOHP (more negative for a stronger covalent bond, and not a bond energy) and the bond order ICOBI come from our DFT code's own, still provisional projection, and compare only between bonds of the same elements. Bader's charges are left out where their basins are in doubt. Löwdin's depend on the projection, and show only trends.", "added_atoms": [{"atoms": "1 O, bonded to 5 Hf", "height_over_those_Å": 0.21, "Bader_charge_e": -1.45, "Löwdin_charge_e": -0.69, "O–Hf": {"length_Å": 2.302, "range_Å": [2.13, 2.48], "ICOHP_eV": -2.99, "ICOBI": 0.34}}, {"atoms": "1 O, bonded to 2 Hf", "height_over_those_Å": 1.34, "Bader_charge_e": -1.27, "Löwdin_charge_e": -0.7, "O–Hf": {"length_Å": 2.027, "ICOHP_eV": -6.28, "ICOBI": 0.88}}], "lowest_and_highest_added_atom_over_the_starting_top_Å": [-0.29, 1.44], "mean_distance_to_the_nearest_like_added_atom_Å": {"O": 2.47}, "the_surface's_atoms": [{"atoms": "3 Hf, bonded to 1 O of the added atoms", "rise_Å": -0.03, "Bader_charge_e": [2.01, 2.07], "change_of_Löwdin_charge_e": 0.07, "back_bonds_an_atom": {"before": 5.3, "kept": 4.3, "lost_in_the_exchange": 1.0}, "kept_back_bonds": {"to": "N", "length_Å": [2.242, 2.218], "ICOHP_eV": [-3.88, -4.15], "ICOBI": [0.531, 0.572]}}, {"atoms": "2 Hf, bonded to 2 O of the added atoms", "rise_Å": 0.26, "Bader_charge_e": [2.04, 2.29], "change_of_Löwdin_charge_e": 0.24, "back_bonds_an_atom": {"before": 5.0, "kept": 4.0, "lost_in_the_exchange": 1.0}, "kept_back_bonds": {"to": "N", "length_Å": [2.232, 2.275], "ICOHP_eV": [-4.11, -3.76], "ICOBI": [0.591, 0.538]}}], "broken_back_bonds_in_the_cell": 0}, "levels_eV": {"work_function_before_and_after": {"r²SCAN+rVV10": [2.45, 2.86], "RPBE": [2.22, 2.68], "rev-vdW-DF2": [2.84, 3.26]}, "its_change": {"r²SCAN+rVV10": 0.41, "RPBE": 0.46, "rev-vdW-DF2": 0.42}}, "other_structures": {"others_that_r²SCAN+rVV10_relaxed_to_within_0.01_to_0.2_eV_a_cell": 1, "some_with_other_sites_or_bonds (which needn't be the next lowest)": [{"r²SCAN+rVV10_energy_above_this_one_eV_a_cell": 0.3, "added_atoms": "1 O bonded to 1 Hf; 1 O bonded to 5 Hf. Broken bonds of the surface's own: 0."}]}, "structure": {"about": "Relaxed in r²SCAN+rVV10, in Cartesian Å, and without its 32 deepest atoms.", "cell": [[9.03, 0.0, 0.0], [0.0, 9.03, 0.0], [0.0, 0.0, 26.0]], "added": ["O 1.06 1.20 10.28", "O 8.85 2.44 8.55"], "others": ["Hf 2.25 2.15 8.95", "Hf 0.10 0.01 8.95", "N 0.04 6.83 8.90", "N 4.46 2.22 8.90", "N 6.77 4.52 8.85", "N 2.20 4.44 8.84", "N 6.84 0.06 8.84", "N 4.53 6.75 8.84", "Hf 4.51 4.52 8.69", "Hf 6.77 6.78 8.69", "Hf 9.00 4.64 8.67", "Hf 6.64 2.29 8.67", "Hf 4.55 8.98 8.66", "Hf 2.31 6.73 8.66", "N 2.39 8.90 8.62", "N 2.23 2.25 6.66", "N 0.01 0.02 6.66", "N 6.77 2.27 6.55", "N 9.02 4.52 6.55", "N 2.27 6.77 6.54", "N 4.52 9.02 6.54", "N 4.50 4.51 6.53", "N 6.78 6.79 6.53", "Hf 0.01 6.80 6.53", "Hf 4.48 2.25 6.53", "Hf 6.81 0.02 6.52", "Hf 2.24 4.47 6.52", "Hf 6.76 4.52 6.52", "Hf 4.53 6.76 6.50", "Hf 2.23 0.02 6.48", "Hf 0.01 2.25 6.44"]}, "run_times": ["r²SCAN+rVV10 relaxation of the starting surface in our DFT code, with other functionals' single points (64 atoms): 7,246 s on 16 vCPUs (Intel Xeon).", "r²SCAN+rVV10 relaxations of a gas in our DFT code, with other functionals' single points, 8 runs (1 to 4 atoms): 29 to 1,340 s each on 8 vCPUs (AMD EPYC, AMD EPYC 9755, Intel Xeon).", "relaxations with the treatment undone, on the learned potential PET-MAD-S (1.6): 55 s on 32 vCPUs (AMD EPYC 9755).", "r²SCAN+rVV10 relaxations of the surfaces that products leave behind, in our DFT code, with other functionals' single points, 2 runs (62 to 63 atoms): 1,274 to 6,400 s each on 32 vCPUs (AMD EPYC, AMD EPYC 9755).", "basin hopping on the learned potentials PET-MAD-XS and PET-MAD-S (1.6), 2 runs (65 atoms): 513 to 543 s each on 16 vCPUs (Intel Xeon).", "r²SCAN+rVV10 relaxations of a coverage's candidates in our DFT code, with other functionals' single points (65 atoms): 2,627 s on 32 vCPUs (AMD EPYC).", "relaxations with a learned potential, and not DFT (65 atoms): 1 s on one shared H100."]}